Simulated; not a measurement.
{"formula": "Cs3Ce3PuSe8", "space_group": "R-3m", "property": "band gap", "method": {"name": "HSE06, without phonons or spin–orbit coupling", "program": "dft", "known_error": "We have no test on such magnets, and in our tests on four magnetic dioxides of actinides HSE06 missed the measured gap by 0.3 eV on average."}, "notes": ["HSE06 with spin–orbit coupling isn't set up here for magnets.", "Spin–orbit coupling, which is left out, splits a partly filled f shell, and may change this gap markedly.", "Coordinates of k are in the reciprocal axes of the conventional cell.", "The remaining notes are on the crystal's structure and ground state.", "r²SCAN leaves the 4f electron of trivalent Ce at the Fermi level, which can make an insulator a metal. A partly filled 4f shell has several states in r²SCAN, and a calculation can end in one that is up to 0.1 eV per atom above the lowest.", "A partly filled 5f shell has several states in r²SCAN, and a calculation can end in one that is up to 0.1 eV per atom above the lowest, with another gap and another ranking of the magnetic orders.", "r²SCAN+rVV10 can give a metal moments that are too large, or that the real one lacks, and can choose the wrong order."], "caution": "The crystal's structure or ground state is in some doubt; see the notes after the results.", "structure": {"cell": {"a": 8.625, "c": 25.171}, "sites": [["Cs", "9d", 0.5, 0, 0.5], ["Ce", "9e", 0.5, 0, 0], ["Pu", "3a", 0, 0, 0], ["Se", "6c", 0, 0, 0.2703], ["Se", "18h", 0.1661, 0.8339, 0.0616]], "relaxed_in": "r²SCAN+rVV10", "starting_structure": "a calculated one from the Alexandria database"}, "values": {"band_gap_eV": 1.01, "gap_type": "direct", "valence_top_at": "zone-boundary point k = (0, 0, 1.5)", "conduction_bottom_at": "zone-boundary point k = (0, 0, 1.5)", "least_direct_gap_eV": 1.01, "band_gap_with_spin_orbit_eV": null}, "ground_state": {"method": "r²SCAN+rVV10", "program": "dft", "energy_above_hull_meV_per_atom": 13, "band_gap_eV": 0.0, "band_gap_with_spin_orbit_eV": 0.0, "magnetic_order": "ferromagnetic", "kind_of_order_is_decided_in_this_method": false}, "notes_on_the_results": {"notes": ["Both edges belong to the majority spin.", "The valence bands are as high at Γ, to within 0.01 eV.", "The structure was relaxed as a metal's, since r²SCAN+rVV10 leaves it no gap.", "The remaining notes are on the crystal's structure and ground state.", "The ground state's moments on plutonium are the spins alone, without the orbital moments that spin–orbit coupling brings. The real moments on plutonium, and their order, may be quite different, or they may vanish.", "The magnetic order is undecided, since the lowest states are too close to rank with confidence.", "The ground state's Fermi level lies less than 0.1 eV below a gap of about 0.5 eV, with 1 hole between them for every 15 atoms. r²SCAN puts the filled 5f levels of plutonium too high and the empty ones too low, which can close a gap, and then makes its magnetic order unreliable."]}, "run_times": {"this_property": ["HSE06 single point with band energies (15 atoms, 30 k-points, bands at 9 k-points, spin-polarised): 45 min on 32 vCPUs (Intel Xeon).", "PBEsol+U single point, 2 runs (15 atoms, 6 k-points, spin-polarised): 7.0 to 13 min each on 4 vCPUs (Intel Xeon).", "PBEsol+U search for the lowest filling of the orbitals (15 atoms, 6 k-points, spin-polarised, light settings): 9.4 min on 4 vCPUs (Intel Xeon).", "HSE06 single point with band energies, with its SCF unconverged, 2 runs (15 atoms, 30 k-points, bands at 9 k-points, spin-polarised): 5.5 to 11 min each on 32 vCPUs (Intel Xeon).", "Together these used 35 vCPU-hours."]}}